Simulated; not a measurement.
{"formula": "ZnIn2SnO6", "space_group": "R3", "property": "second-order optical susceptibility", "method": {"name": "r²SCAN perturbation theory to third order, for the electrons at low frequency with the ions held", "program": "The DFT code, with our own scripts for the figures over directions", "known_error": "In our tests on 17 crystals with gaps over 1.5 eV in r²SCAN, a main entry was typically 15% from the one measured with infrared light and at worst 3 times it, in NaNO₂, and small entries were far rougher."}, "notes": ["The response has local fields but no excitons, and keeps r²SCAN's own gap, which is about 1.9 eV on its k-mesh, though a mesh can miss the band edges.", "d is half of χ⁽²⁾, in Voigt's notation with x along a and z along c. Symmetry, and Kleinman's at low frequency, gives the entries that aren't listed, and all change sign in the inverted crystal.", "A powder's d is Kurtz and Perry's root mean square over orientations, which ignores phase matching. The largest d is a size, without its sign.", "Miller's ratio is the powder's d over the cube of the mean linear susceptibility.", "r²SCAN can make the gap of an oxide of Zn far too narrow and the electrons' response too large, as in our tests it made ZnO's d₃₃ three times what Zu et al. (arXiv:2304.14532) measured.", "Where a cation has a lone pair, as Pb, Bi and Sn can, r²SCAN can greatly overstate the polar distortion, as it did in PbTiO₃ and Sn₂P₂S₆.", "The values leave out spin–orbit coupling.", "The remaining notes are on the crystal's structure and ground state.", "The gap of an oxide of Zn, Cd, In or tetravalent Sn in r²SCAN is often half the real one."], "values": {"powder_d_pm_per_V": 1.6, "largest_d_with_pump_and_harmonic_polarised_alike_pm_per_V": 2.43, "light_polarised_for_that_d": "at θ = 72° from z and φ = −5° from x", "d_pm_per_V": {"d11": 1.9, "d31": 0.89, "d33": -0.62, "d22": 0.54}, "refractive_indices_for_light_polarised": {"across c": 2.107, "along c": 2.055}, "miller_ratio_pm_per_V": 0.042}, "structure": {"cell": {"a": 5.398, "c": 14.326}, "sites": [["Zn", "3a", 0, 0, 0], ["In", "3a", 0, 0, 0.2199], ["In", "3a", 0, 0, 0.7235], ["Sn", "3a", 0, 0, 0.5121], ["O", "9b", 0.012, 0.7118, 0.6112], ["O", "9b", 0.0198, 0.3137, 0.1135]], "relaxed_in": "r²SCAN", "starting_structure": "a calculated one from the Alexandria database"}, "ground_state": {"method": "r²SCAN", "program": "dft", "energy_above_hull_meV_per_atom": 40, "magnetic_order": "none"}, "run_times": {"this_property": ["r²SCAN DFPT Raman tensors and χ⁽²⁾ with their ground state (10 atoms, 5×5×5 k-mesh, 6×6×6 k-mesh for the density and further k-points of its own for the field's response): 2.1 min on 16 vCPUs (AMD EPYC)."]}}